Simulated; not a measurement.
{"formula": "YFeC2", "space_group": "Amm2", "property": "magnetocrystalline anisotropy and orbital moments", "method": {"name": "r²SCAN with spin–orbit coupling, in the projected form, by second variation, summed by tetrahedra, without the spins' canting", "program": "dft", "known_error": "On 20 ferromagnetic metals in our tests, given their measured structures and orders, it had the measured easy direction for 16 and the anisotropy constant within a factor of two for 10, but another order can reverse its sign. r²SCAN has no unique form for spins that can tilt. On 60 random magnets with small cells, in the DFT code but with smearing, older PAW data and coarser k-meshes, the spin–orbit part in its multicollinear form, which we trust less, differed from the projected form's by a median of 21%, and had the other sign for 6."}, "notes": ["In the calculated order, spins are opposed in half of the Fe–Fe pairs at 3.71 Å and in all at 3.74 Å. The real crystal's pattern can be another.", "The anisotropy is for 0 K, and includes the dipolar energy. We haven't tested the orbital moments against measurements.", "The remaining notes are on the crystal's structure and ground state.", "r²SCAN puts the magnetic metals Cr, Fe and Co too low in energy beside many of their compounds, so one that has been made can seem unstable, most of all where that element is among its competing phases.", "r²SCAN can give a metal moments that are too large, or that the real one lacks, and can choose the wrong order."], "caution": "The crystal's structure or ground state is in some doubt; see the notes after the results.", "structure": {"cell": {"a": 3.745, "b": 4.521, "c": 5.886}, "sites": [["Y", "2a", 0, 0, 0], ["Fe", "2b", 0.5, 0, 0.4066], ["C", "4e", 0.5, 0.1562, 0.7169]], "relaxed_in": "r²SCAN", "starting_structure": "a calculated one from the Open Quantum Materials Database"}, "values": {"anisotropy_constant_MJ_per_m3": 0.1, "anisotropy_energy_meV_per_magnetic_atom": 0.032, "easy_axis": "a", "hard_axis": "b", "direction_is_clear_of_the_k_point_error": true, "orbital_moments_μB": {"spins along a": {"Fe": 0.023}, "spins along c": {"Fe": 0.038}}}, "ground_state": {"method": "r²SCAN", "program": "dft", "energy_above_hull_meV_per_atom": 28, "magnetic_order": "antiferromagnetic"}, "notes_on_the_results": {"notes": ["Spin–orbit coupling is added to the collinear state by second variation. In r²SCAN the spin moments within atomic spheres are Fe ±1.80 μB.", "The easiest direction is a. Spins along c cost 0.0319 meV per magnetic atom more, and along b, the hardest, 0.1497. The barrier between the first two is K = 0.103 MJ/m³, to within about 0.004 from the k-points and how they are summed.", "In meV per magnetic atom, the energy along c less that along a is made of +0.0392 from spin–orbit coupling in second variation with smearing, +0.0028 from removing the smearing and −0.0101 from the dipolar fields between the atoms (without a sample's shape). Half the change in each element's spin–orbit energy is Y +0.0210, Fe +0.0155, C +0.0029. That splits what two elements cause together equally between them, and would add up to the first part if second order were exact.", "Orbital moments are means over a site's atoms, projected on orthogonalised (Löwdin) atomic orbitals, in second variation, and positive where parallel to the atom's spin.", "The dipolar part is summed over the spin density of the run without spin–orbit coupling. It leaves out each atom's field on itself, taking an atom to be all the points that lie nearest to it. With touching spheres as the atoms, it would be −0.012 meV per magnetic atom, in place of −0.010.", "In its projected form, r²SCAN sees the spin density only along the direction that is being tested, so a tilt of the spins away from that direction has no exchange field. Symmetry lets the spins cant when they lie along some of these directions. The projected form leaves out the energy of that canting, which can exceed the whole anisotropy, and reverse its sign.", "The finest k-mesh has 2,000 points. The directions' energies are summed on it by tetrahedra, which have no smearing but converge more slowly with the k-mesh. The density, the spin and orbital moments and the elements' shares have a Gaussian smearing of 0.1 eV. The PAW data and the cutoff, of 561 eV, are the defaults of the DFT code.", "The remaining notes are on the crystal's structure and ground state.", "In its magnetic order, a distortion shifts atoms by up to 0.03 Å, which is averaged out in the structure that is given."]}, "run_times": {"this_property": ["r²SCAN single point (16 atoms, 250 k-points, spin-polarised): 38 s on 8 vCPUs (Intel Xeon).", "NumPy and SciPy, dipolar sum over the spin density: 7 s on 8 vCPUs (Intel Xeon).", "r²SCAN single point with force-theorem magnetic anisotropy, continued from the converged state (16 atoms, 250 k-points, 2,000-point k-mesh for the non-self-consistent bands, spin-polarised): 5.6 min on 8 vCPUs (Intel Xeon).", "Together these used 51 vCPU-minutes."]}}